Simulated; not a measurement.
{"formula": "Ag3CuF8", "space_group": "C222", "property": "orbital make-up of the electronic states", "method": {"name": "r²SCAN+U (U = 3 eV on Cu), with Löwdin's projections of the states", "program": "our DFT code", "known_error": "In our tests on eleven compounds of Cr to Ni, VASP's U, which acts on other orbitals than our DFT code's, gave the d states 1 to 9 points more of the valence edge, in one made the lowest empty state another band's, and moved the d states' centre up by up to 0.4 eV and the anion's p down by up to 0.6 in the five where those were compared, while another choice of orbitals often changes a share by 10 to 60% of itself."}, "notes": ["Our DFT code projects the states on free atoms' orbitals, made orthogonal by Löwdin's method, and our own script averages over energy, so counts and shares are approximate.", "A shell's centre is the mean energy of the middle 80% of its filled states, over all its element's atoms, and its marks are the means around their 10% and 90% points. Its count includes its share of the bonds, so a formally empty shell has one too.", "What a shell has below the lowest energy that is counted, as in the 2s bands of N, O and F, is left out, so its count can be short.", "Energies are from the valence-band top, and states are counted down to −12 eV. A shell may have gaps between its marks, so its centre is a mean and needn't be a level. Weight in a distant band can pull a mark far out, and the centre too.", "The U lowers the filled states of the shell that it acts on and raises the empty ones, so these figures depend on its size.", "The shares of the highest filled and the lowest empty state are means over any states that are degenerate with them. Those within 0.3 eV can differ, since a flatter band nearby can outweigh that state.", "The rest of the states lies in shells that aren't named, such as most elements' outer s, or in no orbital, as between the atoms. Most metals' empty p shells aren't projected on, so their neighbours' counts and shares take in part of that weight.", "The remaining notes are on the crystal's structure and ground state.", "r²SCAN+U can choose the wrong magnetic order, or give one to a crystal that really has none.", "Where Cu is beyond divalent, the gap and the moments can be false: r²SCAN with a U gave both to LaCuO₃, whose films are paramagnetic metals (Wang et al., arXiv:2504.07369, 2025)."], "caution": "The crystal's structure or ground state is in some doubt; see the notes after the results.", "structure": {"cell": {"a": 5.58, "b": 11.262, "c": 6.042}, "sites": [["Ag", "2a", 0, 0, 0], ["Ag", "4k", 0.25, 0.25, 0.7475], ["Cu", "2d", 0, 0, 0.5], ["F", "4g", 0, 0.2242, 0], ["F", "4h", 0, 0.2091, 0.5], ["F", "8l", 0.2351, 0.0142, 0.7294]], "relaxed_in": "r²SCAN+U (U = 3 eV on Cu)", "starting_structure": "a calculated one from the Alexandria database"}, "values": {"filled_shells": {"Ag 4d": {"electrons_per_atom": 9.3, "centre_eV": -2.48, "lower_mark_eV": -5.0, "upper_mark_eV": -0.8}, "Cu 3d": {"electrons_per_atom": 9.1, "centre_eV": -3.04, "lower_mark_eV": -5.5, "upper_mark_eV": -1.1}, "F 2p": {"electrons_per_atom": 5.6, "centre_eV": -3.28, "lower_mark_eV": -5.3, "upper_mark_eV": -1.1}}, "shares_within_0.3_eV_of_the_valence_band_top_percent": {"F 2p": 47, "Ag 4d": 47, "Cu 3d": 3, "the rest": 3}, "shares_within_0.3_eV_of_the_conduction_band_bottom_percent": {"Ag 4d": 60, "F 2p": 34, "the rest": 5}, "shares_of_the_highest_filled_state_percent": {"F 2p": 57, "Ag 4d": 41, "Cu 3d": 1, "the rest": 1}, "shares_of_the_lowest_empty_state_percent": {"Ag 4d": 60, "F 2p": 30, "the rest": 9}, "other_spins_edge_below_the_valence_band_top_eV": 0.09, "other_spins_edge_above_the_conduction_band_bottom_eV": 0.03, "top_and_bottom_have_opposite_spins": true}, "ground_state": {"method": "r²SCAN+U", "program": "our DFT code", "energy_above_hull_meV_per_atom": 83, "magnetic_order": "ferrimagnetic", "kind_of_order_is_decided_in_this_method": false}, "notes_on_the_results": {"notes": ["The remaining notes are on the crystal's structure and ground state.", "Another structure of this formula, one built by analogy with a form of CeAg₃F₈, in space group R-3m, lies 54 meV per atom below the crystal.", "The magnetic order is undecided, since the lowest states are too close to rank with confidence.", "The electrons with a U may settle in several states, and this is the lowest that a search found in this cell.", "The crystal has moments on Ag, which has no U, and in our tests on such compounds the gap in r²SCAN+U was typically a third of HSE06's."]}, "run_times": {"this_property": ["Our DFT code, r²SCAN+U single point with density of states (12 atoms, 150 k-points, 990-point k-mesh for the density of states, spin-polarised): 2.0 min on 16 vCPUs (Intel Xeon)."]}}